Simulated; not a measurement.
{"formula": "Sc3Se", "space_group": "Pnma", "property": "magnetic moments under pressure", "method": {"name": "r²SCAN, from cells of slightly less and more volume with the shape and atoms relaxed, at 0 K", "program": "dft", "known_error": "In our tests of r²SCAN on three strongly magnetic metals, the net moment's fall with pressure was within 12% of the measured one in two of them, but three times too small in YFe₂, and in 29 crystals whose d ln m/d ln V was 1 or more, another meta-GGA found no magnetic order in half, and typically differed by a factor of two in the rest."}, "caution": "The crystal's structure or ground state is in some doubt; see the notes after the results.", "structure": {"cell": {"a": 6.578, "b": 8.743, "c": 6.086}, "sites": [["Sc", "4c", 0.0207, 0.25, 0.1684], ["Sc", "8d", 0.1925, 0.0477, 0.6304], ["Se", "4c", 0.3647, 0.25, 0.9196]], "relaxed_in": "r²SCAN", "starting_structure": "a calculated one from the Alexandria database"}, "values": {"log_moment_slope_with_log_volume": 1.16, "hydrostatic_bulk_modulus_GPa": 66.1}, "ground_state": {"method": "r²SCAN", "program": "dft", "energy_above_hull_meV_per_atom": 24, "magnetic_order": "antiferromagnetic"}, "notes_on_the_results": {"notes": ["With 2% less and more volume (steps of 0.02 in ln V), and the shape and atoms relaxed, in the same magnetic order, the pressure changes by +1.36 and −1.28 GPa, which is a bulk modulus of 66.1 GPa. Each 1% of volume changes a by 0.19%, b by 0.33% and c by 0.48%.", "The integral of the spin density's size, which is 0.30 μB per atom, changes by −2.40% when squeezed and by +2.24% when stretched, so d ln m/d ln V is 1.16.", "The remaining notes are on the crystal's structure and ground state.", "DFT often gives a metal weak moments that the real one lacks, so this one's may not be real."]}, "run_times": {"this_property": ["r²SCAN relaxation in a fixed cell, 8 runs (16 atoms, 240 k-points, spin-polarised): from 51 s (1 step) to 1.9 min (4 steps) on 16 vCPUs (AMD EPYC), summing to 11 min."]}}